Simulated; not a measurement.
{"formula": "Cu2HfSe2S", "space_group": "C2/m", "property": "spin–orbit splittings at the band edges", "method": {"name": "r²SCAN with spin–orbit coupling", "program": "dft", "known_error": "In our tests on 11 semiconductors with no atom heavier than tellurium, r²SCAN's split-off energies were typically 5% under the measured ones (in Carrier and Wei, arXiv:cond-mat/0403409), while its gaps are usually too narrow, and its spin splittings have had only one test against measurement (Sakano et al., arXiv:1205.3005)."}, "notes": ["The bands, and so the gap, were made self-consistent with spin–orbit coupling, with no atom moved.", "The crystal has an inversion, which with time reversal keeps every level twofold, so no band's spins are split.", "Coordinates of k are in the reciprocal axes of the conventional cell.", "The remaining notes are on the crystal's structure and ground state.", "r²SCAN puts Cu's and Ag's filled d levels too high, so such a compound's gap is typically 0.6 to 1.1 eV too narrow, and can close."], "values": {"r²SCAN_gap_without_the_coupling_eV": 0.82, "r²SCAN_gap_with_the_coupling_eV": 0.82, "valence_top_at": "Γ", "conduction_bottom_at": "zone-boundary point k = (0, 0, 0.5)", "valence_spin_splitting_meV": 0, "valence_spin_splitting_coefficient_α_eV_Å": 0, "conduction_spin_splitting_meV": 0, "conduction_spin_splitting_coefficient_α_eV_Å": 0}, "structure": {"cell": {"a": 18.798, "b": 3.821, "c": 6.794, "beta": 96.19}, "sites": [["Cu", "4i", 0.0409, 0, 0.167], ["Cu", "4i", 0.2911, 0, 0.5603], ["Hf", "4i", 0.3553, 0, 0.9532], ["Se", "4i", 0.2462, 0, 0.2152], ["Se", "4i", 0.4189, 0, 0.6376], ["S", "4i", 0.0852, 0, 0.8581]], "relaxed_in": "r²SCAN", "starting_structure": "a calculated one from the Open Quantum Materials Database"}, "ground_state": {"method": "r²SCAN", "program": "dft", "energy_above_hull_meV_per_atom": 5, "magnetic_order": "none"}, "notes_on_the_results": {"notes": ["Without the coupling, neither edge is a threefold level that lies clear of the other bands, so no split-off energy is given."]}, "run_times": {"this_property": ["r²SCAN+SOC single point with band energies (12 atoms, 60 k-points, with a search for the band edges over many further k-points): 24 s on 16 vCPUs (AMD EPYC)."]}}